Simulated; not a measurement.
{"formula": "BaSrAg", "space_group": "C2/m", "property": "electric field gradients and quadrupole couplings", "method": {"name": "r²SCAN", "program": "dft", "known_error": "In our tests on 74 crystals, 83 quadrupole couplings of various elements lay typically 10% from the measured ones, and within 25% four times in five, though small ones can be far off."}, "notes": ["The gradients are for atoms at rest. Vzz is the tensor's principal value of largest size. A coupling is the size of eQVzz/h, for the isotope's tabulated quadrupole moment Q (Stone, IAEA, INDC(NDS)-0833, 2021)."], "caution": "Some of these results are doubtful; see the notes after them.", "structure": {"cell": {"a": 15.025, "b": 4.472, "c": 9.712, "beta": 127.26}, "sites": [["Ba", "4i", 0.078, 0, 0.3787], ["Sr", "4i", 0.3212, 0, 0.9153], ["Ag", "4i", 0.3831, 0, 0.318]], "relaxed_in": "r²SCAN", "starting_structure": "a calculated one from the Alexandria database"}, "values": {"sites": {"Ba": {"Vzz_1e21_V_per_m2": -1.78, "asymmetry": 0.43, "Vzz_axis": "at 41° to its shortest bond (to Ag)", "isotope": "137Ba", "quadrupole_coupling_size_MHz": 10.1, "highest_NQR_line_MHz": 5.22}, "Sr": {"Vzz_1e21_V_per_m2": 1.61, "asymmetry": 0.73, "isotope": "87Sr", "quadrupole_coupling_size_MHz": 11.8, "highest_NQR_line_MHz": 1.89}, "Ag": {"Vzz_1e21_V_per_m2": -4.18, "asymmetry": 0.58}}}, "ground_state": {"method": "r²SCAN", "program": "dft", "energy_above_hull_meV_per_atom": 22, "magnetic_order": "none"}, "notes_on_the_results": {"notes": ["At Sr and Ag, a coarser mesh of k-points may change the gradient by up to a quarter, or by 0.04 × 10²¹ V/m² where it is small."]}, "run_times": {"this_property": ["r²SCAN single point with electric field gradients, 2 runs (6 atoms): 11 s (756 k-points) and 30 s (1,701 k-points) on 16 vCPUs."]}}